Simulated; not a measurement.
{"formula": "Hf2MnAl3", "space_group": "P6_3/mmc", "property": "Bader charges", "method": {"name": "r²SCAN, with Bader's analysis of the density", "program": "our DFT code", "known_error": "In our tests on over 100 crystals, our DFT code's and VASP's mean charges of an element differed by 0.01 e in the median, and by about 0.3 e at most, in perchlorates, where our DFT code's match a calculation with all the electrons."}, "notes": ["A Bader charge is not an oxidation state: in a salt it's usually smaller, and in an alloy it also counts how the atoms share the space.", "Our own script averages the atoms' charges, and gives any maximum of the density on a bond between two like atoms of a non-metal or metalloid to those atoms.", "Electrons between the atoms, as in an electride, count as an atom's unless the density has a maximum there.", "The values leave out spin–orbit coupling.", "The remaining notes are on the crystal's structure and ground state.", "r²SCAN can give a metal moments that are too large, or that the real one lacks, and can choose the wrong order."], "caution": "The crystal's structure or ground state is in some doubt; see the notes after the results.", "values": {"mean_charges_e": {"Hf": 1.0, "Mn": -1.08, "Al": -0.31}, "mean_basin_volumes_Å3": {"Hf": 17.1, "Mn": 18.8, "Al": 16.2}}, "structure": {"cell": {"a": 5.259, "c": 8.486}, "sites": [["Hf", "4f", "1/3", "2/3", 0.0594], ["Mn", "2a", 0, 0, 0], ["Al", "6h", 0.8316, 0.6632, 0.25]], "relaxed_in": "r²SCAN", "starting_structure": "a calculated one from the Open Quantum Materials Database"}, "ground_state": {"method": "r²SCAN", "program": "our DFT code", "energy_above_hull_meV_per_atom": 0, "magnetic_order": "antiferromagnetic"}, "notes_on_the_results": {"notes": ["The remaining notes are on the crystal's structure and ground state.", "A non-collinear magnetic order, of which none was calculated, is likely to be lower.", "In its magnetic order, a distortion shifts atoms by up to 0.02 Å, which is averaged out in the structure that is given."]}, "run_times": {"this_property": ["Our DFT code, r²SCAN single point with Bader charges (24 atoms, 224 k-points, spin-polarised): 45 s on 16 vCPUs (AMD EPYC)."]}}